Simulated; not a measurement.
{"formula": "ZnGa3ON3", "space_group": "P1", "property": "point defect", "of": {"defect": "interstitial H"}, "method": {"name": "r²SCAN supercell at one k-point, searched from several starting structures in PBEsol, corrected for its size, and set against HSE06's band edges", "program": "VASP 6.6.1, with our DFT code for the band edges and the permittivity, and pydefect 0.10.1 for the correction", "known_error": "Hydrogen's levels were 0.07 eV from measured ones on average in eight semiconductors; formation energies were 0.5 eV off for Schottky and Frenkel pairs, nearly all in halides, and a like calculation of neutral oxygen vacancies was 0.8 eV off."}, "notes": ["Charges from +1 to −1 were calculated, in a supercell of 96 atoms whose images lie 11.1 Å apart. There, at one mean-value k-point, away from Γ, VASP relaxed twelve defect structures with PBEsol, and then, with r²SCAN, the best at each charge that the defect held. A relaxation stops, often at its first step in the second functional, once it is predicted to gain under 4 meV more in the first or 8 meV in the second, and that gain is counted. One that runs out of steps may have up to 50 meV left. The size correction (after Kumagai and Oba) uses a static permittivity of 9.6 to 10.9 by axis.", "Only its likeliest places were calculated, so a lower one may have been missed. Only the nearest neighbours are listed, so longer bonds may be left out. HSE06 often makes so wide a gap too narrow, by a few tenths of an eV or, in the widest, by over 2 eV, so levels may lie further from one edge or both than is given, and one just inside the true gap may be missed. The edges' error also passes into the formation energies of charged states, and of those with a shallow or localised carrier.", "The remaining notes are on the crystal's structure and ground state.", "The gap of an oxide of Zn, Cd, In or tetravalent Sn in r²SCAN is often half the real one."], "structure": {"cell": {"a": 6.395, "b": 6.395, "c": 10.393, "alpha": 90.03, "beta": 90.05, "gamma": 119.99}, "sites": [["Zn", "1a", 0, 0, 0], ["Zn", "1a", 0.1609, 0.8238, 0.2469], ["Zn", "1a", 0.4902, 0.496, 0.4992], ["Zn", "1a", 0.6615, 0.8387, 0.7503], ["Ga", "1a", 0.1494, 0.3239, 0.7559], ["Ga", "1a", 0.1569, 0.3376, 0.2557], ["Ga", "1a", 0.1579, 0.8303, 0.7543], ["Ga", "1a", 0.4832, 0.9973, 0.0055], ["Ga", "1a", 0.4829, 0.487, 0.0044], ["Ga", "1a", 0.5011, 0.0031, 0.5057], ["Ga", "1a", 0.6481, 0.828, 0.2561], ["Ga", "1a", 0.6577, 0.3231, 0.7541], ["Ga", "1a", 0.6584, 0.3285, 0.2543], ["Ga", "1a", 0.983, 0.4841, 0.5039], ["Ga", "1a", 0.985, 0.0023, 0.5061], ["Ga", "1a", 0.9913, 0.4963, 0.0042], ["O", "1a", 0.1554, 0.8286, 0.4501], ["O", "1a", 0.4846, 0.4846, 0.7016], ["O", "1a", 0.6442, 0.8216, 0.9498], ["O", "1a", 0.9831, 1.0011, 0.1995], ["N", "1a", 0.1498, 0.326, 0.4403], ["N", "1a", 0.1599, 0.338, 0.9402], ["N", "1a", 0.16, 0.8228, 0.9407], ["N", "1a", 0.4841, 0.9993, 0.69], ["N", "1a", 0.4898, 0.4957, 0.1915], ["N", "1a", 0.4992, 0.0016, 0.1899], ["N", "1a", 0.6564, 0.3294, 0.9406], ["N", "1a", 0.6594, 0.3262, 0.4404], ["N", "1a", 0.6602, 0.8367, 0.441], ["N", "1a", 0.9837, 0.4865, 0.19], ["N", "1a", 0.9896, 0.4962, 0.6905], ["N", "1a", 0.9998, 0.9996, 0.6908]], "relaxed_in": "r²SCAN", "starting_structure": "a calculated one from the Open Quantum Materials Database"}, "values": {"host_band_gap_eV": 2.61, "stable_charges": [1, 0], "transition_levels": [{"charges": "+1/0", "above_valence_band_eV": 2.58, "below_conduction_band_eV": 0.03, "kind": "shallow donor"}], "formation_energy_with_fermi_level_at_valence_band_top_eV": {"+1": -0.35, "0": 2.24, "-1": 5.07}, "formation_energy_with_fermi_level_in_mid_gap_eV": 0.96, "growth_for_these_energies": {"favours_the_defect": "most", "chemical_potentials_from_elements_at_0_K_eV": {"H": -0.71}, "in_equilibrium_with": ["H₂ gas at 1000 K and 1 bar"]}}, "ground_state": {"method": "r²SCAN", "program": "our DFT code", "energy_above_hull_meV_per_atom": 32, "magnetic_order": "none"}, "notes_on_the_results": {"notes": ["Aligned by the mean electrostatic potential, HSE06's valence-band top lies 0.64 eV below r²SCAN's, and its conduction-band bottom 0.30 eV above r²SCAN's, whose gap is 1.67 eV with the supercell's settings. Unless it is said below, a deep level stays put while those edges move, so its depth changes by that edge's shift.", "The level (+1/0) is shallow: no deeper state of its electron was found by a search that began in PBEsol, and a hydrogen-like model with a calculated band mass of 0.19 free-electron masses binds it by roughly 0.026 eV. No negative state was found to be stable in the gap (though the crossing (+1/−1) lies only 0.10 eV inside the conduction band).", "At a charge of +1, it has 1 N at 1.02 Å.", "At a charge of −1 it or the atoms near it can rearrange, but the best such structure that was found misses being stable by 0.22 eV where it comes nearest: it has 1 Zn at 1.72 Å and 1 Ga at 1.79 Å.", "H₂ is taken as no richer than at 1000 K and 1 bar, and all else is at 0 K. Steam and hydrogen's other gaseous compounds are counted only as solids at 0 K, so in a crystal that hydrogen reduces easily the true formation energy is higher. With the Fermi level less than 0.35 eV above the valence-band top its energy is below zero, so it would form until it had pushed the Fermi level back."]}, "run_times": {"this_property": ["Our DFT code, r²SCAN single point (32 atoms, 32 k-points): 27 s on 4 vCPUs (Intel Xeon 6975P-C).", "Our DFT code, HSE06 single point (32 atoms, 32 k-points): 8.1 min on 16 vCPUs (AMD EPYC).", "Our DFT code, r²SCAN single point with band energies (32 atoms, 60 k-points, bands at 4 k-points): 56 s on 16 vCPUs (Intel Xeon).", "Our DFT code, r²SCAN DFPT Γ-point phonons, permittivity and Born charges with their ground state (32 atoms, 60 k-points, 120-point k-mesh for the density and further k-points of its own for the field's response): 13 min on 16 vCPUs (AMD EPYC).", "pydefect, finite-size charge corrections, 12 runs: 2 to 3 s each on 4 vCPUs (AMD EPYC), summing to 29 s.", "Its runs, timed or not, include those on the perfect crystal, and any on an element, but not those behind its hull of competing phases."]}}